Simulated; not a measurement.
{"formula": "K4MgU3O12", "space_group": "Im-3m", "property": "orbital make-up of the electronic states", "method": {"name": "r²SCAN, with Löwdin's projections of the states", "program": "our DFT code", "known_error": "In our tests on 61 crystals, our DFT code and VASP agreed within 0.05 eV on a centre and 1 point on a share nine times in ten, but another choice of orbitals often changes a share by 10 to 60% of itself, and typically moves a centre by 0.1 eV, or by 0.3 for an early metal's d and 0.7 for a metal's p."}, "notes": ["Our DFT code projects the states on free atoms' orbitals, made orthogonal by Löwdin's method, and our own script averages over energy, so counts and shares are approximate.", "A shell's centre is the mean energy of the middle 80% of its filled states, over all its element's atoms, and its marks are the means around their 10% and 90% points. Its count includes its share of the bonds, so a formally empty shell has one too.", "What a shell has below the lowest energy that is counted, as in the 2s bands of N, O and F, is left out, so its count can be short.", "Energies are from the valence-band top, and states are counted down to −12 eV, or −17 for K 3p. A shell may have gaps between its marks, so its centre is a mean and needn't be a level. Weight in a distant band can pull a mark far out, and the centre too.", "In reality the 5f states of U are much changed by spin–orbit coupling and by correlation, which are left out, so their figures are only a rough guide.", "The shares of the highest filled and the lowest empty state are means over any states that are degenerate with them. Those within 0.3 eV can differ, since a flatter band nearby can outweigh that state.", "The rest of the states lies in shells that aren't named, such as most elements' outer s, or in no orbital, as between the atoms. Most metals' empty p shells aren't projected on, so their neighbours' counts and shares take in part of that weight.", "The d shell of U is wide enough to take in part of the neighbours' states, so its weight in the filled states can be too high.", "The remaining notes are on the crystal's structure and ground state.", "Where empty 5f levels set the gap, that in r²SCAN can be far narrower than a hybrid functional's, and we haven't tested it against measurement.", "With spin–orbit coupling a gap in r²SCAN is usually too narrow, so it needn't be nearer the real one than the gap without."], "structure": {"cell": {"a": 8.468}, "sites": [["K", "8c", 0.25, 0.25, 0.25], ["Mg", "2a", 0, 0, 0], ["U", "6b", 0, 0.5, 0.5], ["O", "12d", 0.25, 0, 0.5], ["O", "12e", 0.2657, 0, 0]], "relaxed_in": "r²SCAN", "starting_structure": "a calculated one from the Alexandria database"}, "values": {"filled_shells": {"K 3p": {"electrons_per_atom": 6.0, "centre_eV": -11.55, "lower_mark_eV": -11.6, "upper_mark_eV": -11.5}, "U 6d": {"electrons_per_atom": 1.8, "centre_eV": -2.93, "lower_mark_eV": -4.3, "upper_mark_eV": -1.6}, "U 5f": {"electrons_per_atom": 2.5, "centre_eV": -1.65, "lower_mark_eV": -2.7, "upper_mark_eV": -0.3}, "O 2p": {"electrons_per_atom": 4.7, "centre_eV": -1.78, "lower_mark_eV": -3.4, "upper_mark_eV": -0.3}}, "shares_within_0.3_eV_of_the_valence_band_top_percent": {"O 2p": 82, "U 5f": 10, "the rest": 8}, "shares_within_0.3_eV_of_the_conduction_band_bottom_percent": {"U 5f": 100}, "shares_of_the_highest_filled_state_percent": {"O 2p": 80, "U 5f": 13, "the rest": 8}, "shares_of_the_lowest_empty_state_percent": {"U 5f": 100}}, "ground_state": {"method": "r²SCAN", "program": "our DFT code", "energy_above_hull_meV_per_atom": 16, "magnetic_order": "none"}, "notes_on_the_results": {"notes": ["The highest energy at which K 3p holds most of the states is −11.40 eV, and the next band begins 6.90 eV above that."]}, "run_times": {"this_property": ["Our DFT code, r²SCAN single point with density of states (20 atoms, 5×5×5 k-mesh, 10×10×10 k-mesh for the density of states): 13 s on 16 vCPUs (AMD EPYC)."]}}